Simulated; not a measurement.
{"formula": "KNaEuTaO5", "space_group": "P4/nmm", "property": "refractive index and optical absorption", "method": {"name": "r²SCAN by independent particles, moved to HSE06's gap, without excitons, local fields, phonons or spin–orbit coupling", "program": "dft", "known_error": "We have no test on magnets, and in our tests on 54 other crystals with direct gaps over 1.2 eV, it missed the refractive index measured below the gap by 3% on average."}, "notes": ["Spin–orbit coupling, which is left out, splits a partly filled f shell, and may change the gap and this spectrum markedly.", "The onsets share the error of HSE06's gap. We have no test on trivalent europium, whose empty 4f level may set the gap, and in our tests on three chalcogenides of divalent europium, whose gaps start from 4f levels, HSE06 was 1 to 1.5 eV narrower than the measured gap.", "The remaining notes are on the crystal's structure and ground state.", "r²SCAN puts Eu's filled 4f levels too high, which narrows the gap of a compound of divalent Eu or closes it, and its volume can be 5% too small. It also binds trivalent Eu too weakly, by about 0.6 eV for each Eu atom beyond its usual error, in our test against measurement.", "Beside the open 4f shell of trivalent Ce, Eu or Yb, the gap in r²SCAN usually opens at the 4f levels, and was 4 to 8 times too narrow in our tests on five oxides.", "r²SCAN can choose the wrong magnetic order, or give one to a crystal that really has none."], "caution": "Some of these results are doubtful; see the notes after them.", "structure": {"origin_choice": 2, "cell": {"a": 5.683, "c": 8.214}, "sites": [["K", "2a", 0.75, 0.25, 0], ["Na", "2c", 0.25, 0.25, 0.242], ["Eu", "2b", 0.75, 0.25, 0.5], ["Ta", "2c", 0.25, 0.25, 0.7404], ["O", "2c", 0.25, 0.25, 0.9649], ["O", "8j", 0.0185, 0.0185, 0.6693]], "relaxed_in": "r²SCAN", "starting_structure": "a measured one from the Crystallography Open Database"}, "values": {"refractive_index_at_long_wavelengths": 1.79, "electronic_permittivity": 3.22, "refractive_index_at_589_nm": 1.82, "refractive_index_at_589_nm_by_polarisation": {"across c": 1.83, "along c": 1.8}, "birefringence_at_long_wavelengths": 0.023, "birefringence_at_589_nm": 0.029, "abbe_number": 35, "onset_of_direct_absorption_at_1_per_μm_eV": 3.58, "onset_above_band_gap_eV": 0.06, "onset_of_direct_absorption_at_10_per_μm_eV": 4.41, "direct_absorption_at_589_nm_per_μm": 0, "efficiency_of_an_ideal_solar_cell_0.5_μm_thick_by_direct_absorption_percent": 0.8}, "ground_state": {"method": "r²SCAN", "program": "dft", "energy_above_hull_meV_per_atom": 0, "magnetic_order": "antiferromagnetic"}, "notes_on_the_results": {"notes": ["Every transition is moved up by 2.69 eV, which makes the least direct gap 3.58 eV, as in HSE06. The band gap in HSE06 is 3.52 eV, and without phonons nothing is absorbed between the two.", "The transition across r²SCAN's least direct gap, at A, is forbidden or nearly so: its Kane energy 2|p|²/m is under 0.01 eV. No transition at that point up to 3.0 eV higher has a mean Kane energy of 1 eV.", "Some polarisation reaches 1 per μm at 3.58 eV, but from 3.90 to 4.17 eV none does, and only at 4.33 eV do they all. By axis, it is first reached at 3.58 eV across c and 4.18 eV along c. In between, the strongest absorption falls back to 0.00 per μm, at 4.10 eV.", "Up to 11 eV, the mean ε₂, smoothed, has 6 peaks, of which the lowest in energy and the most prominent are 1.5 at 4.6 eV, 0.40 at 6.3 eV, 1.1 at 7.8 eV and 4.3 at 9.5 eV.", "The shift exceeds the gap that it corrects, so the strength of the absorption near the edge is uncertain. Where that absorption is strong, the index is uncertain too, even at long wavelengths. In a magnet one shift for all transitions is crude, and those within an ion's own shell, which colour many such crystals, are missing. r²SCAN misplaces the f levels of Eu, so the transitions from or to them are unreliable.", "A weaker band lies below the main absorption, and the onset at 1 per μm may be either's.", "The remaining notes are on the crystal's structure and ground state.", "Its Eu has a moment of about 6 μB, which marks it as trivalent, or nearly so. The real trivalent ion has no moment in its ground state, since its orbital moment, which is left out here, cancels its spin. r²SCAN also puts its one empty majority-spin 4f level at or just above the Fermi level, which closes any real gap or makes it far too narrow."]}, "run_times": {"this_property": ["HSE06 single point with band energies (18 atoms, 32 k-points, bands at 1 k-point, spin-polarised): 68 s on 16 vCPUs (AMD EPYC).", "r²SCAN single point with independent-particle optics (18 atoms, 150 k-points, 91 empty bands, spin-polarised): 18 min on 4 vCPUs (AMD EPYC).", "r²SCAN single point with independent-particle optics (18 atoms, 150 k-points, 1 k-point for the optics, 58 empty bands, spin-polarised): 46 s on 16 vCPUs (AMD EPYC).", "Together these used 1.7 vCPU-hours."]}}